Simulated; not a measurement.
{"formula": "MnTiN2", "space_group": "I4_1/amd", "property": "plasma frequency and Fermi velocity", "method": {"name": "r²SCAN", "program": "The DFT code and BoltzTraP2 26.3.1", "known_error": "In our tests on 28 metals, its plasma frequencies missed the measured ones by 13% in the median and were mostly too high, most of all in the magnets Fe and FeSn, at 1.7 and 2.6 times the measured."}, "notes": ["BoltzTraP2 interpolated the bands from 278 irreducible k-points. The sums over the Fermi surface are at 300 K, without spin–orbit coupling. The plasma frequency is Drude's, unscreened. All electrons are taken to have one mean free path λ, which isn't calculated. Correlations that make electrons heavier are left out.", "These are the figures of the magnetic order that is given, and can change much with that order.", "The remaining notes are on the crystal's structure and ground state.", "r²SCAN can give a metal moments that are too large, or that the real one lacks, and can choose the wrong order."], "values": {"plasma_frequency_eV": 4.93, "rms_fermi_velocity_1e5_m_per_s": 5.48, "resistivity_times_mean_free_path_1e-16_ohm_m2": 11.7, "lowest_plasma_frequency_eV": 2.97, "highest_plasma_frequency_eV": 5.67, "resistivity_times_mean_free_path_along_best_axis_1e-16_ohm_m2": 9.02, "resistivity_times_mean_free_path_along_worst_axis_1e-16_ohm_m2": 28.2, "spin_polarisation_of_current_percent": -36}, "structure": {"origin_choice": 2, "cell": {"a": 4.181, "c": 8.744}, "sites": [["Mn", "4a", 0, 0.75, 0.125], ["Ti", "4b", 0, 0.25, 0.375], ["N", "8e", 0, 0.25, 0.1315]], "relaxed_in": "r²SCAN", "starting_structure": "a calculated one from the Alexandria database"}, "ground_state": {"method": "r²SCAN", "program": "dft", "energy_above_hull_meV_per_atom": 30, "magnetic_order": "ferromagnetic"}, "notes_on_the_results": {"notes": ["The plasma frequency is 5.67 eV in the ab plane and 2.97 along c, with a root mean square of 4.93.", "The resistivity times λ is 9.02 × 10⁻¹⁶ Ω m² in the ab plane and 28.2 along c, with a harmonic mean of 11.7.", "The mean plasma frequency is 2.79 eV for the majority spin and 4.07 eV for the minority spin, which add in squares. In these sums the two spins have 0.13 and 0.17 states per eV and atom, with root-mean-square velocities of 4.69 and 6.01 × 10⁵ m/s. With one relaxation time, the current's spin polarisation is 36%, in favour of the minority spin."]}, "run_times": {"this_property": ["r²SCAN single point with band energies, 3 runs (8 atoms, 1,152 k-points, spin-polarised): from 10 s (bands at 100 k-points) to 13 s (bands at 320 k-points) on 16 vCPUs (AMD EPYC), summing to 34 s.", "BoltzTraP2, band interpolation and Boltzmann transport, 2 runs (8 atoms): 15 s (10 bands, 100 irreducible k-points) and 15 s (11 bands, 278 irreducible k-points) on 4 vCPUs (AMD EPYC).", "Together these used 11 vCPU-minutes."]}}